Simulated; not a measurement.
{"formula": "Bi2Te3", "space_group": "R-3m", "property": "the electronic and static permittivities, Born charges and optical vibrations at Γ", "method": {"name": "the dielectric response, starting from the crystal as relaxed in r²SCAN+rVV10", "program": "our DFT code", "run_in": "r²SCAN+rVV10", "as_run": ["Our DFT code calculated the response to a field by perturbation theory in r²SCAN, and the vibrations at Γ from displacements in r²SCAN+rVV10, for the relaxed crystal."], "by_quantity": ["birefringence: r²SCAN, of the electrons alone, at long wavelengths; in size", "electronic permittivity: r²SCAN", "refractive index: r²SCAN, of the electrons alone, at long wavelengths"], "in_general": "Perturbation theory gives the electronic permittivity and, except in most magnets, the Born charges. Where it can't take the ground state's functional, another stands in. Harmonic vibrations give the ions' part. Against measurements, r²SCAN's electronic permittivity was typically 5% off (HSE06's 2%), at worst 31% high or 66% low, and the top frequency 3%. Across 120 crystals, r²SCAN's static permittivity was typically 4% off below 20, and 21% above. Our DFT code gives the electrons' response and force constants. A repeat uses VASP. Our own scripts take slopes where runs give only forces or Berry phases, impose symmetry and sum rules, find the modes, and apply Gonze and Lee's formulas."}, "notes": ["Our DFT code calculated the response to a field by perturbation theory in r²SCAN, and the vibrations at Γ from displacements in r²SCAN+rVV10, for the relaxed crystal."], "caution": "Some of these results are doubtful; see the notes after them.", "values": {"electronic_permittivity": "24.24 (in r²SCAN)", "static_permittivity": 74.1, "refractive_index": "4.923 (in r²SCAN)", "birefringence": "0.997 (in r²SCAN)", "lowest_optical_vibration_at_Γ_in_cm⁻¹": 38, "highest_vibration_at_Γ_without_the_longitudinal_shift_in_cm⁻¹": 146, "highest_vibration_at_Γ_with_the_longitudinal_shift_in_cm⁻¹": 146}, "structure": {"cell": {"a": 4.393, "c": 31.47}, "sites": [["Bi", "6c", 0, 0, 0.3982], ["Te", "3a", 0, 0, 0], ["Te", "6c", 0, 0, 0.2141]], "relaxed_in": "r²SCAN+rVV10", "starting_structure": "a measured one from the Crystallography Open Database"}, "notes_on_the_results": {"notes": ["Electronic permittivity ε∞, with the ions held: 27.39 in the plane of a and b and 17.95 along c, with a mean of 24.24. Well below the gap and above the vibrations, the mean gives a refractive index of 4.923, and the birefringence is 0.997, with the lower index for a field along c. In r²SCAN, whose gaps are usually too narrow, the least direct gap is only 0.70 eV, and spin–orbit coupling is left out, so the index and the figures that follow from it may be far off.", "Born charges in e, as means over directions: Bi +5.96 (principal values +3.07, +7.40 and +7.40), Te1 −5.33 (principal values −5.88, −5.88 and −4.24), Te2 −3.29 (principal values −4.46, −4.46 and −0.95).", "Static permittivity, with the ions free and the cell held: 99.8 in the plane of a and b and 22.8 along c, with a mean of 74.1. Of the 49.9 that the ions add to the mean, 47.5 comes from the vibration at 65 cm⁻¹ (kinetic energy 56% Te and 44% Bi). The polar vibrations' mean frequency, weighted by what each adds and taken over inverse squares, is 66 cm⁻¹.", "Optical vibrations at Γ, without the longitudinal shift, in cm⁻¹: 38 (×2), 61, 65* (×2), 103* (×2), 109 (×2), 110*, 136*, 146. Those marked * are infrared-active. The lowest one's kinetic energy is 72% Bi and 28% Te, and the highest one's 54% Te and 46% Bi. With the field that a long polar wave brings, the polar vibrations reach 144 cm⁻¹ at most, so the highest frequency is still the 146 of one that isn't polar."], "on_the_method": {"caveats": ["In r²SCAN, whose gaps are usually too narrow, the least direct gap is only 0.70 eV, and spin–orbit coupling is left out, so the index and the figures that follow from it may be far off."]}}, "run_times": {"this_calculation": ["Our DFT code, r²SCAN+rVV10 finite-difference Γ-point phonons with their ground state (5 atoms, 338 k-points): 82 s on 16 vCPUs (Intel Xeon).", "Our DFT code, r²SCAN DFPT permittivity and Born charges with their ground state (5 atoms, 338 k-points, 4,096-point k-mesh for the field's response in a reduced basis): 35 min on 32 vCPUs (Intel Xeon).", "Together these used 19 vCPU-hours."]}}